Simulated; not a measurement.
{"formula": "AsP", "space_group": "P2/m", "property": "relaxed structure and formation energy", "method": {"name": "r²SCAN+rVV10", "program": "dft", "known_error": "On layered crystals in our tests, it missed measured formation enthalpies by 0.08 eV per atom and volumes by 1.9% on average. Its competing phases and elements may have used any of our builds. Put on one zero, their energies agreed within 0.13 meV per atom in nine of ten, but about one magnetic run in fifty ended in another state."}, "notes": ["A learned potential took the relaxation's first steps, and DFT finished it. No distortion of lower symmetry was looked for, except any that an order of spins or orbitals brings, so the crystal may be unstable against one.", "The hull is built from a list of measured and predicted phases of these elements, in the same method. Most of those were relaxed by a learned potential and then loosely by DFT, which in a few left the potential's cell as it was.", "The formation energy is relative to grey As and black P (measured enthalpies usually start from red P or else from white P, which lies higher)."], "caution": "Some of these results are doubtful; see the notes after them.", "structure": {"cell": {"a": 4.522, "b": 3.48, "c": 5.783, "beta": 105.17}, "sites": [["As", "2m", 0.02, 0, 0.2851], ["P", "2n", 0.3767, 0.5, 0.3072]], "relaxed_in": "r²SCAN+rVV10", "before_relaxation": {"source": "a calculated one from the Alexandria database", "space_group": "P2/m", "cell": {"a": 4.529, "b": 3.522, "c": 5.871, "beta": 102.73}, "sites": [["As", "2m", 0.0307, 0, 0.286], ["P", "2n", 0.3914, 0.5, 0.3105]]}}, "values": {"formation_energy_eV_per_atom": 0.037, "energy_above_hull_meV_per_atom": 37, "cohesive_energy_eV_per_atom": 3.27, "band_gap_eV": 0.0, "states_at_fermi_level_per_eV_per_atom": 0.03, "unenhanced_sommerfeld_coefficient_mJ_per_K2_per_mol_of_atoms": 0.08, "density_g_per_cm3": 4.0, "volume_Å3_per_atom": 21.96, "magnetic_order": "none", "dimensions_of_bonding": 2, "is_polar": false, "nearest_neighbours_Å": {"P–P": 2.22, "As–P": 2.35}, "neighbours": {"As": "2 P at 2.35 Å and 1 As at 2.54 Å", "P": "1 P at 2.22 Å and 2 As at 2.35 Å"}, "lowest_mixture_of_other_formulas": [{"formula": "As", "share_of_atoms": 0.5}, {"formula": "P", "share_of_atoms": 0.5}], "energy_above_that_mixture_meV_per_atom": 37}, "measured": ["Measured on P0.5As0.5 (alloy, Cmce): band gap 0.26 eV (absorption edge from polarised infrared reflection).", "Measured on AsP (alloy, Cmce): band gap 0.23 eV (FTIR absorption)."], "notes_on_the_results": {"notes": ["The states at the Fermi level are averaged over about 0.1 eV. Its bands overlap so little that this average may be what gives it most of them, so they and the Sommerfeld coefficient are only rough.", "The strongest bonds, judged by their lengths, form layers, and the shortest contact between those is As–As at 3.25 Å.", "Another structure of this formula, one from the Materials Project in space group C2/m, lies 12 meV per atom below the crystal. That structure has a formation energy of 0.025 eV per atom and 21.6 Å³ per atom, and is listed with 4 atoms in its primitive cell. On its own mesh of k-points, that structure's gap is 0.1 eV in r²SCAN+rVV10 (a full calculation, which looks between those k-points, may find it up to 1 eV narrower, or closed).", "No moments survive from a start with parallel spins.", "It has no gap, as the valence and conduction bands overlap, by at least 0.17 eV.", "Its bands, in r²SCAN+rVV10, touch or overlap only slightly, and that functional can close a real gap."]}, "run_times": {"relaxation_and_ground_state": ["The learned potential PET-MAD, first guess at the structure, which DFT may not use (4 atoms): 9 s on 4 vCPUs (AMD EPYC).", "r²SCAN+rVV10 single point (4 atoms, 96 k-points, spin-polarised): 9 s on 4 vCPUs (AMD EPYC).", "r²SCAN+rVV10 relaxation, 2 runs (4 atoms): 15 s (96 k-points, 10 steps) and 15 s (210 k-points, 8 steps) on 4 vCPUs (AMD EPYC).", "r²SCAN+rVV10 relaxation (4 atoms, 420 k-points, 9 steps): 10 s on 16 vCPUs (AMD EPYC).", "r²SCAN+rVV10 single point with band energies, 2 runs (4 atoms, 240 k-points): 6 s (bands at 31 k-points) and 10 s (bands at 368 k-points) on 4 vCPUs.", "r²SCAN+rVV10 single point with band energies (4 atoms, 240 k-points, bands at 2,327 k-points): 12 s on 16 vCPUs (AMD EPYC).", "Together these used 10 vCPU-minutes."]}}